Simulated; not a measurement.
{"property": "binding energies and charge levels of a defect pair", "host": "silicon", "formula": "Si", "space_group": "Fd-3m", "defect": "Sb on a site of Si next to an interstitial C", "symbol": "Sb_Si–C_i", "method": "The defects' values and the gaps are calculated by DFT, and not measured. The main ones are the hybrid HSE06's, with r²SCAN's beside them where those were obtained. The program is the DFT code, a plane-wave PAW code, at 420 eV, with one mean-value k-point in each supercell. In every functional the cell is held at r²SCAN's lattice, and the host's sites and the distances between them are r²SCAN's. At each charge r²SCAN relaxed many starts in the small cell (sites, bonds made or broken, spins and random moves), and the best of those in the main cell. HSE06 then relaxed the best few at the charges that might be stable, with further starts where a carrier might settle on one atom. In the main cell the lowest states' energies add r²SCAN's change from that k-point to a 2×2×2 mesh. Charged cells have Kumagai and Oba's correction (Phys. Rev. B 89, 195205), by our own code, with the static permittivity. Band edges are the perfect crystal's in the same functional, a hybrid's from a coarse mesh plus r²SCAN's change to a fine one, and they aren't shifted to the measured gap. As a check of the size, r²SCAN's lowest structures were relaxed again in the large cell. There is no spin–orbit coupling, dispersion term or vibrational energy. Each run's spin is collinear and fixed. Open shells with no net spin were tried only on dangling bonds in a covalent crystal, or where some moments had turned over by themselves. Holes on separate anions were mostly tried only with parallel spins, so their net spin is undecided.", "known_error": "Against 60 measured levels of pairs, most of them in Si and none a deep one in an oxide, this method's HSE06 missed by 0.09 eV on average and by at most 0.42, so close levels or spins may be in the wrong order, and 14 of the 60 came out metastable or at or beyond a band's edge. Against 18 measured binding energies HSE06 missed by 0.21 eV on average and by at most 0.74, nearly always binding too strongly. Other functionals' values weren't checked against measurements. Levels in wide-gap oxides and nitrides are probably less sure, since they move with the share of exact exchange. The large cell moved about 95% of r²SCAN's levels and bindings by 0.09 eV or less, though it tends to move a layered host's further. Searching 61 defects again, with three times the random moves, found a lower state in HSE06 for 5 of them, by 0.2 to 0.5 eV, and at 7 of 183 stable charges.", "definitions": "The two parts are nearest neighbours of their kinds of site, and an interstitial lies beside its partner or on an atom beside it. A binding energy is the separate parts' energy less the pair's, so it's positive where they attract. At a fixed charge the parts share it in the cheapest way that their counted states allow, which may leave a hole (h⁺) or an electron (e⁻) to the crystal. At a given Fermi level each has its own stable charge, and electrons come and go at that level. A neutral defect is the lowest of its neutral state and its charged ones with their carriers given to the crystal, at the band's edge or self-trapped. Each charge has the lowest sites, shape and spin that were found for it, so a level may join states on unlike sites. Levels are thermodynamic. Stable charges, structures and unlabelled values are HSE06's. A level at or just beyond an edge is of a localised state, and may lie inside the real gap, above all where HSE06's is too narrow. Another functional's values are for the same charges, from its own valence band, and may lie outside its own gap. They're left out where no such state was obtained in it, or its lowest isn't counted. A state isn't counted if a carrier has over 30% of its weight spread on the far half of the atoms, so shallow, hydrogen-like levels are missing, and such a donor or acceptor shows as charged across the gap. Nor is one in which the host breaks down at an extreme charge, by joining its anions with more holes than the parts bring or by further atoms leaving their sites, though most that have a milder charge's shape do count, as do most pairs with v_O at +2. Such states weren't searched in full. A state's energy is its cell's less the perfect cell's, with its electrons exchanged at the valence band's top and no reservoir for its atoms. Its nearest atoms are in Å from its middle. An atom's moment is the spin in its share of the cell, which can be a neighbour's dangling bond's. A small v is a vacancy.", "notes_with_values_in_HSE06_unless_they_name_another_method": [], "band_gap_eV": {"HSE06": 1.14, "r2SCAN": 0.77}, "binding_energies": {"at_fixed_charge": [{"reaction": "Sb_Si(+1) + C_i(+1) → Sb_Si–C_i(+2)", "binding_eV": {"HSE06": -0.02, "r2SCAN": 0.01, "r2SCAN_in_the_large_cell": 0.02}}, {"reaction": "Sb_Si(+1) + C_i(0) → Sb_Si–C_i(+1)", "binding_eV": {"HSE06": 0.29, "r2SCAN": 0.3, "r2SCAN_in_the_large_cell": 0.3}}, {"reaction": "Sb_Si(+1) + C_i(-1) → Sb_Si–C_i(0)", "binding_eV": {"HSE06": 0.64, "r2SCAN": 0.63, "r2SCAN_in_the_large_cell": 0.63}}, {"reaction": "Sb_Si(+1) + C_i(-1) + e⁻ → Sb_Si–C_i(-1)", "binding_eV": {"HSE06": 0.73}}], "by_fermi_level_in_HSE06": [{"fermi_level": "the valence band's top", "reaction": "Sb_Si(+1) + C_i(+1) → Sb_Si–C_i(+2)", "binding_eV": {"HSE06": -0.02}}, {"fermi_level": "mid-gap", "reaction": "Sb_Si(+1) + C_i(0) → Sb_Si–C_i(+1)", "binding_eV": {"HSE06": 0.29}}, {"fermi_level": "the conduction band's bottom", "reaction": "Sb_Si(+1) + C_i(-1) + e⁻ → Sb_Si–C_i(-1)", "binding_eV": {"HSE06": 0.73}}], "between_neutral_defects_in_HSE06": {"binding_eV": {"HSE06": 0.77}, "with_their_carriers_in_the_crystal": ["Sb_Si(+1)"]}}, "stable_charges_in_HSE06": [2, 1, 0, -1], "charge_transition_levels": [{"transition": "(+2/+1)", "above_valence_band_eV": {"HSE06": 0.01, "r2SCAN": -0.16, "r2SCAN_in_the_large_cell": -0.16}, "below_conduction_band_in_HSE06_eV": 1.13}, {"transition": "(+1/0)", "above_valence_band_eV": {"HSE06": 0.67, "r2SCAN": 0.37, "r2SCAN_in_the_large_cell": 0.37}, "below_conduction_band_in_HSE06_eV": 0.48}, {"transition": "(0/-1)", "above_valence_band_eV": {"HSE06": 1.05, "r2SCAN": 0.79, "r2SCAN_in_the_large_cell": 0.78}, "below_conduction_band_in_HSE06_eV": 0.09}], "parts_alone": {"Sb_Si": {"stable_charges_in_HSE06": [1], "charge_transition_levels": []}, "C_i": {"stable_charges_in_HSE06": [1, 0, -1], "charge_transition_levels": [{"transition": "(+1/0)", "above_valence_band_eV": {"HSE06": 0.33, "r2SCAN": 0.13, "r2SCAN_in_the_large_cell": 0.12}, "below_conduction_band_in_HSE06_eV": 0.82}, {"transition": "(0/-1)", "above_valence_band_eV": {"HSE06": 1.01, "r2SCAN": 0.7, "r2SCAN_in_the_large_cell": 0.69}, "below_conduction_band_in_HSE06_eV": 0.13}]}}, "states": [{"method": "HSE06, with r²SCAN's change to the finer mesh in its energy", "charge": 3, "stable_for_fermi_levels_eV": null, "net_spin_μB": 0, "structure": "One C lies between the sites, with 3 Si at 1.76 to 1.83 Å. One Sb lies on a 4-fold site of Si, with 4 Si at 2.57 to 2.68 Å. Those two atoms are 3.85 Å apart.", "energy_eV": {"HSE06": -6099.158}, "of_which_Kumagai_Oba_correction_eV": 0.991}, {"method": "HSE06, with r²SCAN's change to the finer mesh in its energy", "charge": 2, "stable_for_fermi_levels_eV": [0.0, 0.01], "net_spin_μB": 1, "structure": "One C lies between the sites, with 3 Si at 1.77 to 1.85 Å. One Sb lies on a 4-fold site of Si, with 4 Si at 2.57 to 2.68 Å. Those two atoms are 3.86 Å apart. Its largest moments, in μB, are 0.55 on C.", "energy_eV": {"HSE06": -6099.821}, "of_which_Kumagai_Oba_correction_eV": 0.54, "nearest_atoms": ["C -1.31 1.32 -0.52", "Sb 1.31 -1.32 0.52", "Si -1.25 1.25 1.25", "Si -0.12 0.13 -1.22", "Si -2.56 2.56 -1.06", "Si 2.92 0.02 2.01", "Si -0.02 -2.92 2.02", "Si 2.87 -2.86 -0.91", "Si -1.23 4.05 -2.28", "Si -4.04 1.23 -2.28"]}, {"method": "HSE06, with r²SCAN's change to the finer mesh in its energy", "charge": 1, "stable_for_fermi_levels_eV": [0.01, 0.67], "net_spin_μB": 0, "structure": "One C lies between the sites, with 3 Si at 1.73 to 1.81 Å. One Sb lies on a 4-fold site of Si, with 4 Si at 2.57 to 2.69 Å. Those two atoms are 3.84 Å apart.", "energy_eV": {"HSE06": -6099.806}, "of_which_Kumagai_Oba_correction_eV": 0.17, "nearest_atoms": ["C -1.30 1.31 -0.53", "Sb 1.30 -1.31 0.53", "Si -1.26 1.24 1.20", "Si -0.15 0.15 -1.20", "Si -2.54 2.53 -1.04", "Si 2.92 0.01 2.04", "Si -0.01 -2.92 2.04", "Si 2.86 -2.86 -0.88", "Si -1.25 4.04 -2.25", "Si -4.04 1.24 -2.25"], "next_state_found": {"method": "HSE06, with r²SCAN's change to the finer mesh in its energy", "higher_by_eV": {"HSE06": 0.23}, "net_spin_μB": 2, "structure": "One C lies between the sites, with 3 Si at 1.80 to 1.84 Å. One Sb lies on a 4-fold site of Si, with 5 Si at 2.57 to 3.26 Å. Those two atoms are 3.76 Å apart. Of the host's other atoms, these have drawn apart: Si–Si from 2.36 to 3.17 Å. Its largest moments, in μB, are 0.59 on C and 0.44 on Si."}}, {"method": "HSE06, with r²SCAN's change to the finer mesh in its energy", "charge": 0, "stable_for_fermi_levels_eV": [0.67, 1.05], "net_spin_μB": 1, "structure": "One C lies between the sites, with 3 Si at 1.77 to 1.80 Å. One Sb lies 0.32 Å from a 4-fold site of Si, with 5 Si at 2.57 to 3.28 Å. Those two atoms are 3.76 Å apart. Of the host's other atoms, these have drawn apart: Si–Si from 2.36 to 3.08 Å. Its largest moments, in μB, are 0.40 on Si and 0.10 on Si.", "energy_eV": {"HSE06": -6099.14}, "of_which_Kumagai_Oba_correction_eV": 0, "nearest_atoms": ["C -1.28 1.28 -0.52", "Sb 1.28 -1.28 0.52", "Si -0.99 1.00 1.20", "Si -0.13 0.15 -1.25", "Si -2.49 2.50 -1.02", "Si 2.93 -0.01 2.03", "Si 0.02 -2.93 2.03", "Si 2.88 -2.88 -0.86", "Si -4.00 1.23 -2.26", "Si -1.22 4.00 -2.26"], "next_state_found": {"method": "HSE06", "higher_by_eV": {"HSE06": 0.32}, "net_spin_μB": 1, "structure": "One C lies between the sites, with 3 Si at 1.79 to 1.84 Å. One Sb lies on a 4-fold site of Si, with 4 Si at 2.55 to 2.76 Å. Those two atoms are 4.30 Å apart. Of the host's other atoms, these have drawn apart: Si–Si from 2.36 to 3.29 Å. Its largest moments, in μB, are 0.57 on C."}}, {"method": "HSE06, with r²SCAN's change to the finer mesh in its energy", "charge": -1, "stable_for_fermi_levels_eV": [1.05, 1.14], "net_spin_μB": 0, "structure": "One C lies between the sites, with 3 Si at 1.77 to 1.79 Å. One Sb lies 0.54 Å from a 4-fold site of Si, with 5 Si at 2.56 to 2.85 Å. Those two atoms are 3.53 Å apart. Of the host's other atoms, these have drawn apart: Si–Si from 2.36 to 3.17 Å.", "energy_eV": {"HSE06": -6098.086}, "of_which_Kumagai_Oba_correction_eV": 0.026, "nearest_atoms": ["C -1.18 1.19 -0.55", "Sb 1.18 -1.19 0.55", "Si -0.07 0.08 -1.38", "Si -2.40 2.40 -1.04", "Si -0.78 0.79 1.15", "Si 2.98 -0.06 1.97", "Si 0.06 -2.99 1.97", "Si 2.89 -2.90 -0.86", "Si -3.92 1.16 -2.31", "Si -1.16 3.92 -2.30"], "next_state_found": {"method": "HSE06, with r²SCAN's change to the finer mesh in its energy", "higher_by_eV": {"HSE06": 0.14}, "net_spin_μB": 0, "structure": "One Sb lies on a 4-fold site of Si, with 4 Si at 2.56 to 2.81 Å. One C lies between the sites, with 3 Si at 1.76 to 1.79 Å. Those two atoms are 4.28 Å apart. Of the host's other atoms, these have drawn apart: Si–Si from 2.36 to 3.21 Å."}}], "search": {"charges_tried": [-3, -2, -1, 0, 1, 2, 3, 4, 5], "r2SCAN_relaxations_in_the_small_cell": 651, "r2SCAN_relaxations_in_the_main_cell": 58, "HSE06_relaxations": 15}, "host_crystal": {"lattice": "relaxed in r²SCAN", "primitive_cell_Å": ["0.0000 2.7221 -2.7221", "-2.7221 -2.7221 0.0000", "0.0000 2.7221 2.7221"], "atoms_Å": ["Si -2.0415 0.6805 -2.0416", "Si -0.6805 2.0416 2.0416"], "static_permittivity_in_r2SCAN_xx_yy_zz": [11.7, 11.7, 11.7], "supercells": {"small": {"atoms": 64, "nearest_image_Å": 10.9}, "main": {"atoms": 216, "nearest_image_Å": 16.3, "matrix": [[-3, -6, -3], [-3, 0, 3], [-3, 0, -3]], "k_point": [0.23, -0.23, -0.25]}, "large": {"atoms": 512, "nearest_image_Å": 21.8}}}, "run_times": ["search of many r²SCAN relaxations, four at a time, in the small cell, 14 runs (64 to 65 atoms): 256 to 2,014 s each on 16 vCPUs (AMD EPYC, Intel Xeon).", "r²SCAN relaxation, in the main cell, 59 runs: 70 to 463 s each on 8 vCPUs (AMD EPYC, Intel Xeon).", "HSE06 band edges, in the primitive cell (2 atoms): 7 s on 32 vCPUs (AMD EPYC).", "r²SCAN band edges, in the primitive cell, 2 runs (2 atoms): 6 to 14 s each on 32 vCPUs (AMD EPYC).", "HSE06 relaxation, in the main cell, 16 runs: 7 to 39 s each on one H100.", "r²SCAN single point, in the main cell on 2×2×2 k-points, 26 runs: 85 to 691 s each on 16 vCPUs (AMD EPYC, Intel Xeon).", "r²SCAN single point, in the main cell, 10 runs: 68 to 571 s each on 8 vCPUs (AMD EPYC, Intel Xeon).", "r²SCAN relaxation, in the large cell: 113 s on 32 vCPUs (AMD EPYC).", "r²SCAN relaxation, in the large cell, 4 runs: 9 to 17 s each on one H100."]}